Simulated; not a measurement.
{"step": "C–H → bare C + H in a nearby bond", "site": "a dangling bond on C, backed by three Si", "place": "1.0 Å into the 4H-SiC from interface 2, the C face, (000-1), of 4H-SiC under Al₂O₃", "stack": "Al₂O₃ on 4H-SiC(0001)", "series": ["H that leaves one passivated site, to end in a nearby bond (at H172, a dangling bond on C, backed by three Si) in a stack of Al₂O₃ on 4H-SiC(0001), by the charge", "the step X–H → bare X + H in a nearby bond (X is the site's own atom), at the dangling bonds in a stack of Al₂O₃ on 4H-SiC(0001)"], "model": "The clean cell has 285 atoms and is 11.1 × 11.1 Å in the plane. It repeats 12 Å of 4H-SiC and 12 Å of amorphous Al₂O₃, with no vacuum. The cell is a periodic stack of 12 Å of 4H-SiC(0001), at its own r²SCAN lattice in the plane, and 12 Å of amorphous Al₂O₃, of about 3.1 g/cm³. The channel's two faces have 13 Si–O, 7 C–Al, 6 C–O, 2 C–H and 2 Si–H bonds. The film has just enough oxygen to close every shell. The learned potentials NEP89 and PET-MAD melted the film and cooled it over about 90 ps, with restraints that kept the faces' chosen bonds, the layers and a small dipole, and kept it from crystallising. It was chosen from several such quenches for a clean gap and a weak field in the channel, in r²SCAN. r²SCAN made and undid 12 defects in it, to let it settle, and relaxed its atoms and its period. A real interface has many local structures, and this is only one model. The disorder of so small a cell leaves a built-in field of about 0.9 V/nm in the film, in HSE06, which shifts its levels with depth.", "method": "Plane-wave PAW DFT in our DFT code, with waves that fade out about a cutoff of 510 eV and end at 561, the one k-point (¼, ¼, ¼) and 0.01 eV of Gaussian smearing. A model of springs sketched routes for this step, with its possible partners and the sides from which they meet. A learned potential followed those, and proposed 4 routes. The meta-GGA r²SCAN took a single point at each one's top, and relaxed the ends of each, with all atoms free in a fixed lattice. It ran a climbing-image nudged elastic band of five inner images on 1 of them. The screened hybrid HSE06 then relaxed that route's ends and band again. The values in the double range-separated hybrid HISS are single points on HSE06's structures. The values in the GGA RPBE are single points on r²SCAN's structures. The periodic images of each stage's fitted dipole are removed by this study's own model of layered dielectrics. Every functional's start, top and end were solved with a search for lower electronic states. This is one step at one site of one model, and another mechanism can be lower. The energies have no vibrations, tunnelling or temperature.", "known_errors": "Against 10 measured activation energies of H₂'s reaction with dangling bonds and of the H's loss, with zero-point terms, HSE06 was 0.35 eV off on average (16% of their size). That missed our marks, but beat predicting no change between like cases. The others' mean misses were: HISS 0.36 eV (17%), r²SCAN 0.39 eV (18%). At the Si and Ge of a channel, its barriers counted from H₂ in the gas were on average 0.33 eV too low (21%), and its energies to free an H atom 0.48 eV too high (18%). Some of the measured barriers count from H₂ dissolved in the oxide, which could move that first error by 0.1 eV (6%) either way. Those are all in Si, SiGe, SiC or SiO₂, and no other material's, passivant's or step's energy was checked. In 162 cases drawn at random, a wider search from another seed found a top over 0.1 eV lower in r²SCAN for 11, by up to 1.05 eV (65% of its barrier). In 124 cases, VASP's r²SCAN barrier on the same structures differed by 0.01 eV on average (0.9%).", "notes": ["In HSE06 C14 doesn't end bare, but bonded to Al261 too.", "In HSE06 H286 ends on C4 alone, and not midway in a bond.", "In r²SCAN another route's end, with the products placed otherwise, lies 0.95 eV under this one's, so the barrier from there is that much higher.", "The two paths differ in whether Al249–H286 changes, so some of the functionals' spread may come from that."], "conventions": "The reaction energy is the end's less the start's. Each is this route's own local minimum, with the reactants or the products side by side, and their lowest form can lie well under it. Atoms keep their numbers in the clean stack, but for added ones and the site's own H, which follow those, and z runs across the layers. Each near atom is given in one periodic image, so a bond may cross the cell's edge. An IAO charge is an atom's charge in our DFT code's intrinsic atomic orbitals.", "bonds_in_HSE06": {"broken": ["C4–Al249", "C14–H286"], "formed": ["C4–H286", "C14–Al261"]}, "barrier_eV": {"HSE06": 3.06, "HISS": 3.3, "r²SCAN": 3.01, "RPBE": 2.9}, "reverse_barrier_eV": {"HSE06": 1.42, "HISS": 1.6, "r²SCAN": 1.37, "RPBE": 1.25}, "reaction_energy_eV": {"HSE06": 1.63, "HISS": 1.69, "r²SCAN": 1.65, "RPBE": 1.65}, "agreement_of_the_functionals": {"spread_of_the_barrier": "0.40 eV, or 13% of HSE06's barrier", "all_give_the_reaction_energy_one_sign": true}, "paths": {"HSE06": {"distance_along_it_angstrom": [0.0, 0.55, 1.22, 1.83, 2.47, 3.23, 3.87], "uncorrected_energy_eV": [0.0, 0.23, 1.44, 3.06, 2.39, 1.81, 1.63], "lengths_angstrom": {"C4–Al249": [2.06, 2.08, 2.13, 2.17, 2.39, 2.51, 2.51], "C4–H286": [3.1, 2.72, 2.07, 1.41, 1.12, 1.11, 1.1], "C14–Al261": [3.05, 2.95, 2.81, 2.75, 2.69, 2.48, 2.28], "C14–H286": [1.09, 1.1, 1.14, 1.67, 2.35, 3.02, 3.42], "Si29–H286": [2.38, 2.21, 1.86, 1.75, 2.03, 2.47, 2.69]}}, "r²SCAN": {"distance_along_it_angstrom": [0.0, 0.53, 1.17, 1.8, 2.44, 3.19, 3.83], "uncorrected_energy_eV": [0.0, 0.22, 1.38, 3.01, 2.38, 1.81, 1.65], "lengths_angstrom": {"C4–Al249": [2.06, 2.08, 2.13, 2.17, 2.38, 2.5, 2.49], "C4–H286": [3.1, 2.72, 2.09, 1.41, 1.12, 1.1, 1.1], "C14–Al261": [3.07, 2.98, 2.85, 2.79, 2.7, 2.5, 2.3], "C14–H286": [1.09, 1.1, 1.14, 1.68, 2.35, 3.02, 3.41], "Si29–H286": [2.38, 2.21, 1.86, 1.74, 2.03, 2.47, 2.69], "Al249–H286": [2.84, 2.6, 2.33, 2.06, 1.86, 1.87, 1.93]}}}, "hydrogen's_vibrations_in_r²SCAN": {"moving_atoms_with_all_others_held": ["H286"], "harmonic_modes_per_cm": {"start": [884, 957, 2999], "top": ["1428i", 1130, 1407], "end": [737, 1101, 2856]}, "zero_point_energy_to_add_eV": {"barrier": {"H": -0.143, "D": -0.101}, "reverse_barrier": {"H": -0.134, "D": -0.095}, "reaction_energy": {"H": -0.009, "D": -0.006}}}, "rates": {"about": "Estimates as (kT/h) exp(−barrier/kT), with any zero-point term above, and with no entropy or tunnelling. They are for atoms that already lie as at that end, so the supply of a reactant isn't in them. A barrier under 0.15 eV has none, nor has a path with no top between its ends, or an end that is held or that lies over a dip. The isotope ratio is from the harmonic partition functions of the modes above. An error of 0.1 eV is a factor of 18 at 125 °C, and of 6 at 400 °C.", "forward at 125 °C": {"log10_per_second": {"HSE06": -24.0, "HISS": -27.0, "r²SCAN": -23.4, "RPBE": -22.0}, "spread_in_decades": 5.0, "rate_over_that_with_D_for_every_moving_H": 3.6}, "forward at 400 °C": {"log10_per_second": {"HSE06": -8.7, "HISS": -10.5, "r²SCAN": -8.3, "RPBE": -7.5}, "spread_in_decades": 3.0, "rate_over_that_with_D_for_every_moving_H": 2.3}, "reverse at 125 °C": {"log10_per_second": {"HSE06": -3.4, "HISS": -5.6, "r²SCAN": -2.7, "RPBE": -1.2}, "spread_in_decades": 4.4, "rate_over_that_with_D_for_every_moving_H": 3.4}, "reverse at 400 °C": {"log10_per_second": {"HSE06": 3.5, "HISS": 2.2, "r²SCAN": 3.9, "RPBE": 4.8}, "spread_in_decades": 2.6, "rate_over_that_with_D_for_every_moving_H": 2.2}}, "electrons_in_HSE06": {"gap of 4H-SiC, eV": 3.13, "start": {"iao_charges": {"H286": 0.18, "C14": -0.97, "C4": -1.09, "Si29": 1.07}}, "top": {"iao_charges": {"H286": 0.27, "C14": -1.11, "C4": -1.06, "Si29": 1.08}, "localised orbitals over the valence edge of 4H-SiC": [{"eV": 0.03, "spin": "both", "filling": 1.0, "largest_shares": {"C14": 0.3}}]}, "end": {"iao_charges": {"H286": 0.17, "C14": -1.11, "C4": -0.96, "Si29": 1.05}}}, "ends_in_HSE06": {"start": [{"atom": "H286", "bonds_angstrom": {"C14": 1.09}}, {"atom": "C14", "bonds_angstrom": {"H286": 1.09, "Si28": 1.865, "Si29": 1.867, "Si26": 1.87}, "bond_angles_degrees": [104.4, 108.1, 109.4, 110.1, 110.4, 114.2]}, {"atom": "C4", "bonds_angstrom": {"Si19": 1.861, "Si29": 1.869, "Si20": 1.874, "Al249": 2.062}, "bond_angles_degrees": [97.3, 105.5, 106.9, 107.2, 113.1, 124.9]}, {"atom": "Si29", "bonds_angstrom": {"C44": 1.854, "C14": 1.867, "C4": 1.869, "C15": 1.881}, "bond_angles_degrees": [103.3, 107.5, 108.5, 109.6, 112.2, 115.6]}], "end": [{"atom": "H286", "bonds_angstrom": {"C4": 1.102}}, {"atom": "C14", "bonds_angstrom": {"Si28": 1.83, "Si29": 1.837, "Si26": 1.857, "Al261": 2.278}, "bond_angles_degrees": [73.6, 107.5, 107.8, 108.5, 114.8, 134.6]}, {"atom": "C4", "bonds_angstrom": {"H286": 1.102, "Si20": 1.894, "Si19": 1.897, "Si29": 1.91}, "bond_angles_degrees": [87.6, 105.9, 109.2, 112.0, 113.1, 124.6]}, {"atom": "Si29", "bonds_angstrom": {"C14": 1.837, "C44": 1.888, "C15": 1.893, "C4": 1.91}, "bond_angles_degrees": [103.4, 106.4, 108.2, 112.0, 112.9, 113.2]}]}, "near_atoms_in_HSE06_angstrom": {"start": {"H286": [-1.21, -0.97, -0.38], "C4": [0.81, 1.21, 0.48], "C14": [-1.26, -1.02, 0.71], "Si29": [-0.81, 0.71, 1.27], "Al249": [0.15, 1.27, -1.47], "O256": [0.09, -0.41, -2.27], "Si19": [2.08, 0.02, 1.14], "O168": [1.39, -1.99, -0.77], "C3": [1.67, -1.76, 0.64], "O173": [-1.58, 1.88, -0.87], "Si28": [-0.02, -2.25, 1.33], "C15": [-2.04, 1.92, 0.53], "Al261": [-0.09, -3.04, -1.26], "Si20": [1.25, 2.9, 1.16], "C44": [-0.84, 0.71, 3.12], "O178": [1.53, 1.83, -2.47], "Si26": [-2.99, -1.55, 1.18], "O190": [-2.65, 0.14, -2.29], "Al193": [-1.51, -0.97, -3.07], "O266": [-1.69, -2.56, -1.98], "Si48": [0.44, -0.51, 3.74], "O170": [3.7, 0.8, -0.85], "C7": [3.8, 0.52, 0.56], "C43": [0.0, -2.25, 3.16], "C13": [-0.4, -3.91, 0.5], "Al207": [3.19, 2.07, -1.95], "Si60": [-0.42, 2.45, 3.69], "Si58": [-2.56, 0.21, 3.68], "C41": [-2.99, -1.52, 3.07]}, "top, those over 0.1 Å from the start": {"H286": [0.0, 0.0, 0.0], "C4": [0.76, 1.09, 0.47], "C14": [-1.16, -1.01, 0.65], "Si29": [-0.89, 0.67, 1.35], "Al249": [0.09, 1.33, -1.58], "Al261": [-0.17, -2.81, -1.18], "Si26": [-2.9, -1.53, 1.12]}, "end, those over 0.1 Å from the start": {"H286": [1.32, 0.99, -0.4], "C4": [0.89, 1.19, 0.59], "C14": [-1.17, -1.13, 0.57], "Si29": [-0.81, 0.57, 1.18], "Al249": [-0.06, 1.31, -1.72], "O256": [-0.03, -0.43, -2.27], "Si19": [2.17, -0.03, 1.3], "O168": [1.44, -1.78, -0.72], "Al261": [-0.32, -2.45, -1.08], "Si26": [-2.89, -1.57, 1.12], "O190": [-2.76, 0.2, -2.4], "Al193": [-1.62, -0.96, -3.14], "O266": [-1.85, -2.47, -2.05], "O170": [3.59, 0.8, -0.81]}}, "run_times": ["r²SCAN relaxation in our DFT code (285 atoms): 49 s on 16 vCPUs (AMD EPYC).", "r²SCAN single point with a search for lower states in our DFT code, 4 runs (285 atoms): 80 to 276 s each on 16 vCPUs (AMD EPYC, Intel Xeon).", "sketches of the reaction's routes from a model of springs: 3 s on 2 vCPUs (Intel Xeon).", "searches for saddles and their ends with a learned potential, and not DFT (285 atoms): 35 s on one shared H100.", "r²SCAN single point in our DFT code, 4 runs (285 atoms): 47 to 92 s each on 16 vCPUs (Intel Xeon, Intel Xeon 6975P-C).", "r²SCAN relaxation of a reaction's end in our DFT code, 8 runs (285 atoms): 61 to 181 s each on 16 vCPUs (AMD EPYC, AMD EPYC 9755, Intel Xeon, Intel Xeon 6975P-C).", "r²SCAN elastic band in our DFT code (285 atoms): 717 s on 16 vCPUs (Intel Xeon).", "HSE06 relaxation in our DFT code (285 atoms): 221 s on 16 vCPUs (AMD EPYC).", "HSE06 single point with a search for lower states in our DFT code (285 atoms): 33 s on one H200.", "HSE06 relaxation of a reaction's end in our DFT code, 2 runs (285 atoms): 371 to 605 s each on 16 vCPUs (Intel Xeon).", "HSE06 elastic band in our DFT code (285 atoms): 3,206 s on 32 vCPUs (Intel Xeon).", "HSE06 single point with a search for lower states in our DFT code, 3 runs (285 atoms): 30 s each on one H100.", "HISS single point with a search for lower states in our DFT code, 3 runs (285 atoms): 44 to 83 s each on one H100.", "HISS single point with a search for lower states in our DFT code (285 atoms): 75 s on one H200.", "RPBE single point with a search for lower states in our DFT code, 4 runs (285 atoms): 59 to 241 s each on 16 vCPUs (AMD EPYC, Intel Xeon).", "r²SCAN displacements of hydrogen in our DFT code, 3 runs (285 atoms): 182 to 233 s each on 16 vCPUs (Intel Xeon)."]}